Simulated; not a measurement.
{"material": "RhTe on AlN(0001)", "family": "contacts to nitride semiconductors", "design": {"semiconductor": "AlN", "face": "(0001)", "contact": "RhTe"}, "name": "RhTe on AlN(0001)", "semiconductor": "AlN", "semiconductor_face": "(0001)", "contact": "RhTe", "contact_structure": "relaxed from COD 4124647", "contact_space_group": "P6_3/mmc", "spin": "none, so any magnetic order is left out", "terminating_element": null, "segregated_element": null, "method": "Periodic cells of alternating semiconductor and contact, each with two interfaces and its own orientation of the contact, which takes the strain. The learned potential PET-MAD chose each cell's endings and arrangement. Our DFT code then relaxed all but the semiconductor's middle in r²SCAN (PAW, 480 eV). A barrier joins r²SCAN's Fermi level to the bulk's HSE06 band edges through the electrostatic potential in that middle, with spin–orbit coupling in the valence edge. It is the named face's, and the interface energy is the mean of that face's and the opposite one's. The interface energy is against the bulk semiconductor and the strained contact, whose strain energy is the learned potential's, at the chemical potentials given, which are in the middle of any range that is left free, and against the pure element for any added atoms. That with no reservoir has each cell at the potentials that favour it least, of those that the two crystals allow. A relaxation has settled once its forces are under 0.12 eV/Å and the next step promises under 0.03 eV, or once they are under 0.35 eV/Å and two steps have gained under 0.03 eV.", "check_against_measurements": {"summary": "This method failed its comparison with measurements on such contacts. Against published electron barriers of 13 contacts on GaN and AlN, it was 1.16 eV off (root mean square), though studies of n-type and p-type layers differ by more than that among themselves. Within one study, the difference between two contacts was 1.00 eV off, which is worse than the 0.42 eV of predicting none. AlGaN₂, BN, most compounds and interface energies are unchecked. That comparison came before the search was made to favour stoichiometric faces, and a rerun of most of its cases was still worse than predicting none. The calculated gaps of GaN and AlN are 3.15 and 5.61 eV, against a measured 3.43 (Liu et al., MRS Proceedings) and 6.02 (Physical Review B 82, 075208, 2010). So these values are this method's, and aren't known to be a real contact's.", "properties": {}}, "notes": ["with one cell, the barrier is that of the arrangement found, and another search could give a different one", "on this polar face the barrier is rough, as the potential's slope in the semiconductor's middle is followed in a straight line to the face", "every interface is clean and at 0 K; the search lets the outer 3 to 4 Å of each crystal mix, which for a reactive metal can take up most or all of the contact, as that may be only 11 Å thick", "the search is short and can miss the lowest arrangement, and the barriers have no image lowering or band bending", "the k-mesh is shifted to leave out the zone's centre, so states at a band's very edge aren't sampled; a negative barrier means that the Fermi level lies in the band, and its size is rough", "VASP supplied the band edges' small steps from the k-mesh to the true extrema, and the spin–orbit shift", "in choosing the cells, any more or less N than a stoichiometric face has was priced at whichever end of the semiconductor's range of chemical potentials favours it least", "the search could add or remove outer atoms, so the element that meets the contact needn't be the one that usually ends this face"], "electron_barrier_eV": 1.95, "hole_barrier_eV": 3.66, "hse06_band_gap_eV": 5.61, "interface_energy_J_per_m2": 1.86, "interface_energy_with_no_reservoir_J_per_m2": 2.05, "values_are": "means over the cells", "cells_without_a_result": 0, "barrier_standard_error_eV": 0.27, "barrier_standard_error_is": "from the 0.27 eV by which such a contact's cells usually scatter", "chemical_potentials_against_the_elements_eV": {"Al": -1.63, "N": -1.63, "Rh": -0.34, "Te": -0.34}, "cells": [{"contact_face": "(0001)", "contact_strains_percent": [2.1, 2.1], "area_angstrom2": 58.5, "formula": "Al63N63Rh20Te24", "electron_barrier_eV": 1.95, "hole_barrier_eV": 3.66, "interface_energy_J_per_m2": 1.86, "rough_electron_barrier_at_the_opposite_face_eV": 3.55, "k_mesh": [4, 4, 1], "largest_force_eV_per_angstrom": 0.064, "relaxation_settled": true, "thickest_mixed_layer_angstrom": 0.0, "contact_atoms": 44, "contact_atoms_over_3.6_angstrom_from_the_semiconductors": 34, "structure_from_the_learned_potential": {"lattice_angstrom": [[-1.553, 8.069, 0.0], [-6.212, -5.38, 0.0], [-2.096, -4.812, 39.185]], "species": ["Te", "Te", "Te", "Te", "Rh", "Rh", "Rh", "Rh", "Te", "Te", "Te", "Te", "N", "N", "N", "N", "N", "N", "N", "Al", "Al", "Al", "Al", "Al", "Al", "Al", "N", "N", "N", "N", "N", "N", "N", "Al", "Al", "Al", "Al", "Al", "Al", "Al", "N", "N", "N", "N", "N", "N", "N", "Al", "Al", "Al", "Al", "Al", "Al", "Al", "N", "N", "N", "N", "N", "N", "N", "Al", "Al", "Al", "Al", "Al", "Al", "Al", "N", "N", "N", "N", "N", "N", "N", "Al", "Al", "Al", "Al", "Al", "Al", "Al", "N", "N", "N", "N", "N", "N", "N", "Al", "Al", "Al", "Al", "Al", "Al", "Al", "N", "N", "N", "N", "N", "N", "N", "Al", "Al", "Al", "Al", "Al", "Al", "Al", "N", "N", "N", "N", "N", "N", "N", "Al", "Al", "Al", "Al", "Al", "Al", "Al", "N", "N", "N", "N", "N", "N", "N", "Al", "Al", "Al", "Al", "Al", "Al", "Al", "Rh", "Te", "Te", "Te", "Te", "Rh", "Rh", "Rh", "Te", "Te", "Te", "Te", "Rh", "Rh", "Rh", "Rh", "Te", "Te", "Te", "Te", "Rh", "Rh", "Rh", "Rh", "Te", "Te", "Te", "Te", "Rh", "Rh", "Rh", "Rh"], "cartesian_positions_angstrom": [[-6.431, 2.713, -15.281], [-2.582, 1.207, -15.216], [-5.709, -1.309, -15.133], [-3.318, 5.32, -15.118], [-7.08, 0.705, -13.804], [-6.399, -3.518, -13.74], [-3.612, -0.827, -13.573], [-3.188, 5.263, -12.447], [-0.728, -0.352, -12.391], [-4.248, -2.955, -12.343], [-2.128, 2.913, -12.309], [-5.133, 0.684, -12.219], [-1.601, 8.024, -10.32], [-6.122, 0.022, -10.273], [-4.651, -2.705, -10.271], [-1.576, 2.718, -10.265], [-3.106, 5.375, -10.239], [-4.671, 2.682, -10.077], [-3.106, 0.012, -10.07], [-6.234, -3.607, -9.734], [-1.529, 4.543, -9.729], [-4.608, 4.438, -9.636], [-6.196, 1.817, -9.64], [-1.622, -0.925, -9.621], [-4.607, -0.887, -9.622], [-3.156, 1.769, -9.61], [-6.212, -3.598, -7.837], [-1.535, 4.486, -7.814], [-4.66, 4.509, -7.74], [-6.246, 1.787, -7.749], [-1.535, -0.912, -7.734], [-4.683, -0.919, -7.737], [-3.085, 1.808, -7.708], [-4.663, 2.694, -7.197], [-3.105, -0.004, -7.193], [-1.542, 2.698, -7.178], [-3.092, 5.372, -7.163], [-4.666, -2.699, -7.16], [-6.219, -0.002, -7.159], [-0.01, -0.0, -7.155], [-4.666, -2.697, -5.268], [-6.216, 0.001, -5.267], [-3.108, -0.007, -5.278], [-4.664, 2.689, -5.281], [-0.003, 0.009, -5.266], [-1.54, 2.694, -5.279], [-3.098, 5.372, -5.268], [-6.213, -3.585, -4.668], [-1.55, 4.481, -4.672], [-4.659, -0.897, -4.684], [-6.211, 1.797, -4.682], [-1.557, -0.898, -4.683], [-3.107, 1.791, -4.698], [-4.658, 4.476, -4.684], [-6.212, -3.586, -2.781], [-1.553, 4.483, -2.781], [-4.659, -0.897, -2.781], [-6.212, 1.793, -2.781], [-1.553, -0.897, -2.781], [-3.106, 1.793, -2.781], [-4.659, 4.483, -2.781], [-4.659, -2.69, -2.193], [-6.212, 0.0, -2.193], [-3.106, 0.0, -2.193], [-4.659, 2.69, -2.193], [0.0, 0.0, -2.193], [-1.553, 2.69, -2.193], [-3.106, 5.38, -2.193], [-4.659, -2.69, -0.294], [-6.212, 0.0, -0.294], [-3.106, 0.0, -0.294], [-4.659, 2.69, -0.294], [0.0, 0.0, -0.294], [-1.553, 2.69, -0.294], [-3.106, 5.38, -0.294], [-6.212, -3.586, 0.294], [-1.553, 4.483, 0.294], [-4.659, -0.897, 0.294], [-6.212, 1.793, 0.294], [-1.553, -0.897, 0.294], [-3.106, 1.793, 0.294], [-4.659, 4.483, 0.294], [-6.212, -3.586, 2.193], [-1.553, 4.483, 2.193], [-4.659, -0.897, 2.193], [-6.212, 1.793, 2.193], [-1.553, -0.897, 2.193], [-3.106, 1.793, 2.193], [-4.659, 4.483, 2.193], [-4.659, -2.69, 2.781], [-6.212, 0.0, 2.781], [-3.106, 0.0, 2.781], [-4.659, 2.69, 2.781], [0.0, 0.0, 2.781], [-1.553, 2.69, 2.781], [-3.106, 5.38, 2.781], [-4.656, -2.691, 4.694], [-6.212, 0.004, 4.694], [-3.098, -0.005, 4.692], [-4.659, 2.69, 4.696], [-0.009, -0.004, 4.692], [-1.556, 2.688, 4.694], [-3.106, 5.39, 4.692], [-6.211, -3.593, 5.25], [-1.56, 4.486, 5.25], [-4.653, -0.892, 5.25], [-6.221, 1.801, 5.258], [-1.553, -0.896, 5.292], [-3.109, 1.782, 5.258], [-4.648, 4.487, 5.258], [-6.205, -3.595, 7.159], [-4.653, -0.885, 7.159], [-1.564, 4.484, 7.159], [-4.633, 4.488, 7.177], [-6.228, 1.814, 7.178], [-3.114, 1.771, 7.177], [-1.552, -0.895, 7.259], [-1.552, 2.682, 7.686], [-4.651, -2.683, 7.686], [-6.22, 0.005, 7.687], [-4.659, 2.691, 7.706], [-3.089, 5.367, 7.788], [-3.127, -0.005, 7.788], [-6.207, -5.356, 7.789], [-1.561, 2.655, 9.569], [-4.624, -2.678, 9.569], [-6.238, 0.026, 9.571], [-4.659, 2.692, 9.636], [-3.074, 5.343, 9.795], [-3.156, -0.006, 9.795], [-6.194, -5.332, 9.797], [-3.109, 1.84, 10.198], [-4.696, 4.461, 10.2], [-6.172, 1.775, 10.202], [-1.554, -0.894, 10.272], [-1.458, 4.403, 10.272], [-4.777, -0.939, 10.275], [-6.19, -3.46, 10.276], [-6.206, -1.797, 12.291], [-2.505, 3.031, 12.724], [-4.462, -3.677, 12.73], [-5.447, 0.661, 12.729], [-1.549, -0.89, 12.978], [-3.16, 0.901, 14.191], [-3.845, 4.892, 14.195], [-6.959, 2.3, 14.193], [-4.656, 2.697, 15.544], [-0.8, 1.314, 15.628], [-1.572, 5.42, 15.629], [-3.838, -1.339, 15.634], [-7.126, 2.221, 17.058], [-3.832, 5.063, 17.063], [-6.212, -1.79, 16.808], [-3.023, 0.801, 17.058], [-4.703, -3.541, 18.365], [-1.563, -0.884, 18.478], [-5.461, 0.423, 18.357], [-2.296, 3.161, 18.369], [-7.016, 2.272, 19.833], [-3.908, 4.936, 19.822], [-6.224, -1.768, 19.798], [-3.135, 0.922, 19.816], [-4.707, 2.706, 21.179], [-1.549, 5.395, 21.242], [-3.925, -1.311, 21.23], [-0.772, 1.407, 21.251], [-6.959, 2.255, 22.668], [-3.965, 4.872, 22.588], [-6.168, -1.732, 22.762], [-3.172, 1.024, 22.587]]}, "structure_relaxed_in_r2scan": {"lattice_angstrom": [[-1.553, 8.069, 0.0], [-6.212, -5.38, 0.0], [-1.879, -4.961, 39.157]], "species": ["Te", "Te", "Te", "Te", "Rh", "Rh", "Rh", "Rh", "Te", "Te", "Te", "Te", "N", "N", "N", "N", "N", "N", "N", "Al", "Al", "Al", "Al", "Al", "Al", "Al", "N", "N", "N", "N", "N", "N", "N", "Al", "Al", "Al", "Al", "Al", "Al", "Al", "N", "N", "N", "N", "N", "N", "N", "Al", "Al", "Al", "Al", "Al", "Al", "Al", "N", "N", "N", "N", "N", "N", "N", "Al", "Al", "Al", "Al", "Al", "Al", "Al", "N", "N", "N", "N", "N", "N", "N", "Al", "Al", "Al", "Al", "Al", "Al", "Al", "N", "N", "N", "N", "N", "N", "N", "Al", "Al", "Al", "Al", "Al", "Al", "Al", "N", "N", "N", "N", "N", "N", "N", "Al", "Al", "Al", "Al", "Al", "Al", "Al", "N", "N", "N", "N", "N", "N", "N", "Al", "Al", "Al", "Al", "Al", "Al", "Al", "N", "N", "N", "N", "N", "N", "N", "Al", "Al", "Al", "Al", "Al", "Al", "Al", "Rh", "Te", "Te", "Te", "Te", "Rh", "Rh", "Rh", "Te", "Te", "Te", "Te", "Rh", "Rh", "Rh", "Rh", "Te", "Te", "Te", "Te", "Rh", "Rh", "Rh", "Rh", "Te", "Te", "Te", "Te", "Rh", "Rh", "Rh", "Rh"], "cartesian_positions_angstrom": [[-6.643, 2.793, -15.28], [-2.82, 1.297, -15.175], [-5.914, -1.288, -15.154], [-3.526, 5.385, -15.087], [-7.163, 0.716, -13.802], [-6.414, -3.492, -13.711], [-3.738, -1.024, -13.668], [-3.213, 5.278, -12.385], [-0.763, -0.334, -12.369], [-4.261, -3.076, -12.303], [-2.154, 2.925, -12.301], [-5.174, 0.622, -12.272], [-1.596, 8.03, -10.308], [-6.117, 0.025, -10.297], [-4.643, -2.713, -10.249], [-1.578, 2.724, -10.256], [-3.102, 5.384, -10.199], [-4.662, 2.699, -10.026], [-3.095, 0.015, -10.059], [-6.236, -3.604, -9.726], [-1.524, 4.543, -9.724], [-4.604, 4.446, -9.603], [-6.188, 1.821, -9.654], [-1.612, -0.915, -9.609], [-4.601, -0.886, -9.636], [-3.154, 1.774, -9.607], [-6.209, -3.598, -7.818], [-1.531, 4.484, -7.798], [-4.657, 4.517, -7.709], [-6.245, 1.782, -7.746], [-1.531, -0.91, -7.715], [-4.682, -0.916, -7.737], [-3.078, 1.806, -7.695], [-4.661, 2.693, -7.213], [-3.103, -0.004, -7.196], [-1.538, 2.697, -7.174], [-3.085, 5.374, -7.157], [-4.666, -2.693, -7.156], [-6.216, -0.001, -7.16], [-0.004, -0.0, -7.155], [-4.666, -2.694, -5.26], [-6.213, 0.002, -5.261], [-3.107, -0.008, -5.272], [-4.663, 2.689, -5.28], [0.0, 0.01, -5.259], [-1.538, 2.696, -5.27], [-3.093, 5.373, -5.257], [-6.212, -3.584, -4.672], [-1.546, 4.482, -4.674], [-4.657, -0.896, -4.687], [-6.208, 1.798, -4.687], [-1.554, -0.897, -4.688], [-3.106, 1.792, -4.706], [-4.657, 4.476, -4.693], [-6.212, -3.586, -2.781], [-1.553, 4.483, -2.781], [-4.659, -0.897, -2.781], [-6.212, 1.793, -2.781], [-1.553, -0.897, -2.781], [-3.106, 1.793, -2.781], [-4.659, 4.483, -2.781], [-4.659, -2.69, -2.193], [-6.212, 0.0, -2.193], [-3.106, 0.0, -2.193], [-4.659, 2.69, -2.193], [0.0, 0.0, -2.193], [-1.553, 2.69, -2.193], [-3.106, 5.38, -2.193], [-4.659, -2.69, -0.294], [-6.212, 0.0, -0.294], [-3.106, 0.0, -0.294], [-4.659, 2.69, -0.294], [0.0, 0.0, -0.294], [-1.553, 2.69, -0.294], [-3.106, 5.38, -0.294], [-6.212, -3.586, 0.294], [-1.553, 4.483, 0.294], [-4.659, -0.897, 0.294], [-6.212, 1.793, 0.294], [-1.553, -0.897, 0.294], [-3.106, 1.793, 0.294], [-4.659, 4.483, 0.294], [-6.212, -3.586, 2.193], [-1.553, 4.483, 2.193], [-4.659, -0.897, 2.193], [-6.212, 1.793, 2.193], [-1.553, -0.897, 2.193], [-3.106, 1.793, 2.193], [-4.659, 4.483, 2.193], [-4.659, -2.69, 2.781], [-6.212, 0.0, 2.781], [-3.106, 0.0, 2.781], [-4.659, 2.69, 2.781], [0.0, 0.0, 2.781], [-1.553, 2.69, 2.781], [-3.106, 5.38, 2.781], [-4.656, -2.694, 4.688], [-6.212, 0.002, 4.688], [-3.097, -0.008, 4.686], [-4.66, 2.688, 4.688], [-0.01, -0.007, 4.686], [-1.557, 2.686, 4.688], [-3.106, 5.389, 4.686], [-6.212, -3.596, 5.256], [-1.561, 4.485, 5.256], [-4.653, -0.894, 5.256], [-6.221, 1.801, 5.264], [-1.554, -0.898, 5.302], [-3.11, 1.78, 5.264], [-4.647, 4.484, 5.264], [-6.205, -3.6, 7.153], [-4.655, -0.888, 7.153], [-1.567, 4.479, 7.152], [-4.635, 4.482, 7.169], [-6.228, 1.81, 7.169], [-3.117, 1.767, 7.169], [-1.554, -0.9, 7.252], [-1.553, 2.676, 7.7], [-4.651, -2.686, 7.701], [-6.223, 0.001, 7.7], [-4.66, 2.686, 7.726], [-3.093, 5.36, 7.812], [-3.128, -0.008, 7.813], [-6.206, -5.363, 7.812], [-1.561, 2.648, 9.562], [-4.624, -2.681, 9.564], [-6.243, 0.021, 9.562], [-4.66, 2.684, 9.636], [-3.086, 5.338, 9.788], [-3.15, -0.004, 9.79], [-6.192, -5.347, 9.787], [-3.103, 1.842, 10.226], [-4.708, 4.454, 10.222], [-6.168, 1.759, 10.224], [-1.554, -0.901, 10.291], [-1.456, 4.396, 10.293], [-4.783, -0.944, 10.294], [-6.191, -3.465, 10.294], [-6.219, -1.804, 12.281], [-2.512, 3.018, 12.73], [-4.486, -3.69, 12.729], [-5.466, 0.637, 12.744], [-1.555, -0.884, 13.004], [-3.172, 0.885, 14.207], [-3.866, 4.906, 14.212], [-6.981, 2.288, 14.219], [-4.661, 2.708, 15.59], [-0.785, 1.338, 15.668], [-1.569, 5.442, 15.648], [-3.834, -1.336, 15.639], [-7.102, 2.252, 17.058], [-3.8, 5.147, 17.063], [-6.189, -1.751, 16.856], [-3.002, 0.804, 17.042], [-4.662, -3.51, 18.426], [-1.546, -0.831, 18.508], [-5.434, 0.472, 18.357], [-2.297, 3.206, 18.41], [-6.998, 2.363, 19.826], [-3.902, 4.995, 19.839], [-6.194, -1.681, 19.774], [-3.137, 1.005, 19.795], [-4.703, 2.74, 21.165], [-1.537, 5.416, 21.186], [-3.908, -1.28, 21.208], [-0.783, 1.404, 21.256], [-6.999, 2.27, 22.629], [-4.029, 4.857, 22.613], [-6.187, -1.807, 22.702], [-3.225, 1.012, 22.583]]}}], "notes_on_the_results": {"notes": ["the search could add or remove atoms at the chemical potentials given, as if from a reservoir, and the interface energy includes what that gained; had the two crystals been their only source, with pure elements left over, the same cells would give 2.05 J/m², or less if those elements reacted in turn"]}, "run_times": ["structure search with the learned potential PET-MAD (170 atoms): 651 s on 16 vCPUs (AMD EPYC).", "r²SCAN relaxation in our DFT code (170 atoms): 519 s on 16 vCPUs (AMD EPYC).", "r²SCAN single point in our DFT code (170 atoms): 1,166 s on 16 vCPUs (Intel Xeon)."]}